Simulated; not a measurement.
{"formula": "BaIr2B2", "space_group": "I4/mmm", "property": "relaxed structure and formation energy", "method": {"name": "r²SCAN", "program": "our DFT code", "known_error": "On alloys and other crystals with few anions or none in our tests, it missed measured formation enthalpies by 0.05 eV per atom and volumes by 1.5% on average."}, "notes": ["A learned potential took the relaxation's first steps, and DFT finished it. No distortion of lower symmetry was looked for, except any that an order of spins or orbitals brings, so the crystal may be unstable against one.", "The values with spin–orbit coupling rest on a further run, with no atom moved. All the others leave it out. In our tests on six compounds, our DFT code and VASP differed by 0.01 eV per atom on average in the coupling's effect on the formation energy.", "The hull is built from a list of measured and predicted phases of these elements, in the same method. Most of those were relaxed by a learned potential and then loosely by DFT, which in a few left the potential's cell as it was.", "In our tests the cohesive energies of 22 transition metals missed by 0.4 eV per atom on average, and a compound carries its elements' errors in proportion.", "The states at the Fermi level are averaged over about 0.1 eV.", "The formation energy is relative to bcc Ba, fcc Ir and α-rhombohedral B."], "values": {"formation_energy_eV_per_atom": -0.604, "energy_above_hull_meV_per_atom": 0, "cohesive_energy_eV_per_atom": 6.34, "band_gap_eV": 0.0, "states_at_fermi_level_per_eV_per_atom": 0.23, "unenhanced_sommerfeld_coefficient_mJ_per_K2_per_mol_of_atoms": 0.54, "density_g_per_cm3": 10.16, "volume_Å3_per_atom": 17.76, "magnetic_order": "none", "formation_energy_with_spin_orbit_eV_per_atom": -0.59, "band_gap_with_spin_orbit_eV": 0.0, "states_at_fermi_level_with_spin_orbit_per_eV_per_atom": 0.22, "dimensions_of_bonding": 3, "is_polar": false, "nearest_neighbours_Å": {"Ir–B": 2.11, "Ba–Ir": 3.48}, "neighbours": {"Ba": "8 Ir at 3.48 Å, 10 B (8 at 3.48 and 2 at 3.64 Å) and 4 Ba at 3.94 Å", "Ir": "4 B at 2.11 Å, 4 Ir at 2.78 Å and 4 Ba at 3.48 Å", "B": "4 Ir at 2.11 Å and 4 Ba at 3.48 Å"}, "lowest_mixture_of_other_formulas": [{"formula": "Ba7Ir12B12", "space_group": "R-3m", "share_of_atoms": 0.775, "formation_energy_eV_per_atom": -0.597, "structure_is_from": "the Materials Project"}, {"formula": "BaIr4B4", "space_group": "P-1", "share_of_atoms": 0.225, "formation_energy_eV_per_atom": -0.487, "structure_is_from": "our own calculations"}], "energy_above_that_mixture_meV_per_atom": -32}, "structure": {"cell": {"a": 3.936, "c": 11.465}, "sites": [["Ba", "2a", 0, 0, 0], ["Ir", "4d", 0, 0.5, 0.25], ["B", "4e", 0, 0, 0.3174]], "relaxed_in": "r²SCAN", "before_relaxation": {"source": "a calculated one from the Materials Project", "space_group": "I4/mmm", "cell": {"a": 3.945, "c": 11.521}, "sites": [["Ba", "2a", 0, 0, 0], ["Ir", "4d", 0, 0.5, 0.25], ["B", "4e", 0, 0, 0.3175]]}}, "notes_on_the_results": {"notes": ["Another structure of this formula, one built by analogy with a form of SrIr₂B₂, in space group Fddd, lies 2 meV per atom below the crystal, which counts as a tie, and its volume is about 9% smaller.", "The relaxed crystal is itself among the listed phases, one from the Materials Project, and the Materials Project or the COD lists a sample in its space group.", "No lower state came from starting with parallel spins.", "Its electrons could fill whole bands, but these overlap the next by at least 0.82 eV."]}, "run_times": {"relaxation_and_ground_state": ["Our DFT code, r²SCAN single point, 5 runs (5 atoms): from 2 s (400 k-points, light settings) to 9 s (400 k-points, spin-polarised, light settings) on 4 vCPUs (AMD EPYC), summing to 26 s.", "Our DFT code, r²SCAN relaxation (5 atoms, 400 k-points, 3 steps): 6 s on 4 vCPUs (AMD EPYC).", "Our DFT code, r²SCAN single point with band energies (5 atoms, 512 k-points, bands at 210 k-points): 8 s on 4 vCPUs (AMD EPYC).", "Our DFT code, r²SCAN single point with density of states (5 atoms, 243 k-points, 1,944-point k-mesh for the density of states): 5 s on 4 vCPUs (AMD EPYC).", "Our DFT code, r²SCAN+SOC single point with density of states (5 atoms, 243 k-points, 1,944-point k-mesh for the density of states): 15 s on 16 vCPUs (AMD EPYC).", "Together these used 7.0 vCPU-minutes."]}}